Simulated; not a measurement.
{"formula": "RbNdO2", "space_group": "R-3m", "property": "relaxed structure and formation energy", "method": {"name": "r²SCAN", "program": "our DFT code", "known_error": "On compounds of trivalent lanthanides with 4f in the core in our tests, it missed measured volumes by 1.5% and five formation enthalpies by 0.1 eV per atom on average. Its competing phases and elements may have used any of our builds. Put on one zero, their energies agreed within 0.13 meV per atom in nine of ten, but about one magnetic run in fifty ended in another state."}, "notes": ["A learned potential took the relaxation's first steps, and DFT finished it. No distortion of lower symmetry was looked for, except any that an order of spins or orbitals brings, so the crystal may be unstable against one.", "The hull is built from a list of measured and predicted phases of these elements, in the same method. Most of those were relaxed by a learned potential and then loosely by DFT, which in a few left the potential's cell as it was.", "The formation energy is relative to bcc Rb, double hcp Nd and O₂ molecules.", "Nd is calculated as trivalent, with its 4f electrons held in the core, so their moment and levels are left out. Its PAW file is pslibrary's, regenerated with an added f projector that was set by agreement with VASP.", "Holding 4f in the core leaves false steps in formation energy from one lanthanide to the next. In our tests against measurement, and relative to La₂O₃, the sesquioxides in plain r²SCAN are bound too weakly by 0.4 eV for each Pr, 0.25 for Nd and 0.1 for Sm, and too strongly by up to 0.1 for Tb to Er and 0.2 for Tm. Gd's and Lu's, with 4f in the valence, are 0.15 and 0.2 too weak on that scale. The steps are smaller in alloys. The energy above the hull mostly cancels these steps. A frozen 4f shell overstates the lanthanides' contraction. In our r²SCAN tests against measured cells, insulators' volumes were typically 2% too large with Pr or Nd and 1 to 2% too small with Dy to Tm, against 0.5% too large with Y, La or Lu.", "The gap in r²SCAN is usually too narrow, but the 4f levels that are left out, above all Pr's and Tb's, can really lie inside a wide gap, and make the real one narrower still."], "values": {"formation_energy_eV_per_atom": -2.788, "energy_above_hull_meV_per_atom": 0, "band_gap_eV": 3.85, "gap_is_direct": false, "least_direct_gap_eV": 3.9, "density_g_per_cm3": 5.75, "volume_Å3_per_atom": 18.88, "magnetic_order_without_4f_moments": "none", "dimensions_of_bonding": 3, "is_polar": false, "nearest_neighbours_Å": {"Nd–O": 2.42, "Rb–O": 2.96}, "neighbours": {"Rb": "6 O at 2.96 Å [RbO₆ octahedron, angles 76 to 104°]", "Nd": "6 O at 2.42 Å [NdO₆ octahedron, angles 82 to 98°]", "O": "3 Nd at 2.42 Å and 3 Rb at 2.96 Å"}, "shortest_distances_of_other_pairs_Å": {"Rb–Rb": 3.65, "Nd–Nd": 3.65, "Rb–Nd": 3.9}, "lowest_mixture_of_other_formulas": [{"formula": "Nd2O3", "space_group": "Ia-3", "share_of_atoms": 0.5, "formation_energy_eV_per_atom": -3.616, "structure_is_from": "the Materials Project"}, {"formula": "Rb5NdO4", "space_group": "Pmmn", "share_of_atoms": 0.5, "formation_energy_eV_per_atom": -1.743, "structure_is_from": "Alexandria"}], "energy_above_that_mixture_meV_per_atom": -109}, "measured": ["Measured at an unlisted temperature: a = 3.638 Å and c = 19.580 Å (Brunn and Hoppe, Zeitschrift für anorganische und allgemeine Chemie 417, 213, 1975; COD 1534329). The relaxed volume is 1.0% larger. In the measured cell, the relaxed fractional coordinates put every atom within 0.15 Å of its measured place. One Rb atom's 6 nearest O in the measured crystal lie at a mean of 3.06 Å, and in the relaxed one the same atoms lie at a mean of 2.96 Å. Either the calculation or the measurement may be at fault, since published coordinates are often much less sure than the cell.", "Measured: volume 18.70 Å³/atom (diffraction)."], "structure": {"cell": {"a": 3.647, "c": 19.679}, "sites": [["Rb", "3a", 0, 0, 0], ["Nd", "3b", 0, 0, 0.5], ["O", "6c", 0, 0, 0.2275]], "relaxed_in": "r²SCAN", "before_relaxation": {"source": "a measured one from the Crystallography Open Database", "space_group": "R-3m", "cell": {"a": 3.638, "c": 19.58}, "sites": [["Rb", "3a", 0, 0, 0], ["Nd", "3b", 0, 0, 0.5], ["O", "6c", 0, 0, 0.22]]}}, "notes_on_the_results": {"notes": ["Through its 6 O, Nd shares edges with 6 Nd. That count leaves out Rb.", "Another structure of this formula, one built by analogy with a form of CsNdO₂, in space group P6_3/mmc, is level with the crystal, and has nearly the same volume.", "The relaxed crystal is itself among the listed phases, one from the Materials Project, and the Materials Project or the COD lists a sample in its space group.", "No moments survive from a start with parallel spins.", "The band gap is indirect, from Γ to the zone-boundary point k = (0, 0.5, 1). The least direct gap lies at the zone-boundary point k = (0, 0.5, 1). Here k is in the reciprocal axes of the conventional cell."]}, "run_times": {"relaxation_and_ground_state": ["Our DFT code, r²SCAN single point, 2 runs (4 atoms): 5 s (196 k-points, spin-polarised) and 7 s (500 k-points) on 4 vCPUs (AMD EPYC).", "Our DFT code, r²SCAN relaxation (4 atoms, 196 k-points, 6 steps): 7 s on 4 vCPUs (AMD EPYC).", "Our DFT code, r²SCAN single point with band energies, 2 runs (4 atoms, 196 k-points): 5 s (bands at 23 k-points) and 7 s (bands at 98 k-points) on 4 vCPUs (AMD EPYC).", "Together these used 2.1 vCPU-minutes."]}}